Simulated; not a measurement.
{"formula": "Zr2Co2Ga", "space_group": "Immm", "property": "optical response and colour of a metal", "method": {"name": "r²SCAN", "program": "dft", "known_error": "In our tests on 21 metals, its reflectance near 633 nm missed the measured one by 4 percentage points in the median, but by 19 to 28 in copper, TiN and AuAl₂, and in an earlier test by 38 in VN."}, "notes": ["The spectrum is that of independent particles, without local fields or spin–orbit coupling. The free electrons' damping isn't calculated, but taken as 0.1 eV. The transitions between bands are smeared by 0.1 eV, and their lifetimes, which would smooth peaks and dips, are left out.", "A reflectance is a flat surface's at normal incidence, and the colour is that of its mirror reflection in daylight. They and ε are means over polarisations. The film is free-standing and has that mean ε, and the sunlight is AM1.5G. The sphere is far smaller than the wavelength, and a value for a range is a mean over photon energy.", "These are the figures of the magnetic order that is given, and can change much with that order. The plasma energy and colour can be far off if the moments are false.", "The lowest plasmon is taken as the first energy at which ε₁ rises through zero with an ε₂ under 2, or under 5 if that zero is sharp. The strongest peak of energy loss can lie far higher. Over 8 eV ε₁ often grazes zero, so the plasmon can be many eV wide, and another zero could have counted. Its energy hasn't been tested against measurement.", "The remaining notes are on the crystal's structure and ground state.", "r²SCAN puts the magnetic metals Cr, Fe and Co too low in energy beside many of their compounds, so one that has been made can seem unstable, most of all where that element is among its competing phases.", "r²SCAN can give a metal moments that are too large, or that the real one lacks, and can choose the wrong order."], "caution": "The crystal's structure or ground state is in some doubt; see the notes after the results.", "values": {"unscreened_plasma_energy_of_free_electrons_eV": 3.85, "least_unscreened_plasma_energy_over_polarisations_eV": 2.96, "polarisation_of_plasmon_and_onset": "along a", "lowest_plasmon_eV": 15.74, "interband_onset_eV": null, "reflectance_percent": {"450 nm": 54, "550 nm": 52, "633 nm": 55, "650 nm": 56}, "permittivity_at_633_nm": {"ε1": -0.21, "ε2": 20}, "interband_ε2": {"0.5 eV": 53, "0.75 eV": 44, "1 eV": 38, "1.25 eV": 33, "1.5 eV": 29, "2 eV": 20, "3 eV": 16, "5 eV": 10}, "plasmonic_quality_−ε1/ε2_at_633_nm": 0.01, "colour_CIELAB": {"L*": 77, "a*": 2, "b*": 0, "C*": 2}, "sunlight_absorbed_by_an_opaque_piece_percent": 42, "daylight_through_a_10_nm_film_percent": 23, "width_of_hyperbolic_range_eV": 0.0, "absorption_of_a_small_sphere_in_water_um2_per_um3": {"400 to 700 nm": 14, "700 to 1350 nm": 4.6}, "mean_interband_ε2_from_800_to_2500_nm": 39}, "structure": {"cell": {"a": 4.052, "b": 5.136, "c": 7.68}, "sites": [["Zr", "4i", 0, 0, 0.2919], ["Co", "4g", 0, 0.2823, 0], ["Ga", "2b", 0, 0.5, 0.5]], "relaxed_in": "r²SCAN", "starting_structure": "a calculated one from the Alexandria database"}, "ground_state": {"method": "r²SCAN", "program": "dft", "energy_above_hull_meV_per_atom": 52, "magnetic_order": "ferromagnetic"}, "notes_on_the_results": {"notes": ["The free electrons' plasma energy is 3.85 eV (4.4 along a, 3.0 along b and 4.0 along c). The plasmon is given for light polarised along a, where the crystal conducts best. That polarisation's ε₁ first rises through zero at 1.24 eV, but with an ε₂ of 29 that is too damped to count as a plasmon. The lowest zero that is sharp, or has little loss, is the plasmon at 15.74 eV.", "For light polarised along a, the ε₂ of the transitions between bands is already over 1 at 0.3 eV, the lowest energy that is looked at, so no onset is given. A clear window, in which it stays under 1 just above the plasmon, is looked for only where the plasmon lies under 5 eV.", "At 633 nm, by axis, ε is −5.9 + 19i along a, 6.4 + 25i along b and −1.2 + 17i along c. Depending on the polarisation, it reflects 60% along a, 54% along b and 53% along c, a contrast of 7 points.", "The absorption of a small sphere of it in water has no strong, clear peak between 0.5 and 5 eV, but rises to 51 μm² per μm³ by 5 eV. The sphere's plasmon needs ε₁ near −3.5 and a small ε₂.", "From 0.39 eV to 2.32 eV, ε₁ is negative for one polarisation and positive for another, and that is the widest of several such stretches. But to count as hyperbolic it has to be larger in size than ε₂ in both, and no such range is 0.05 eV wide. Within that stretch it comes nearest at 0.52 eV, where ε is −33 + 54i along a, 20 + 55i along b and −22 + 82i along c.", "The remaining notes are on the crystal's structure and ground state.", "Learned potentials relaxed some other structures of this formula and put them higher, and DFT didn't calculate them, so one may still be lower."]}, "run_times": {"this_property": ["r²SCAN single point with independent-particle optics (5 atoms, 1,440 k-points, 82 bands, k·p interpolation between the k-points, spin-polarised): 3.2 min on 4 vCPUs (AMD EPYC)."]}}